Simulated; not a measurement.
{"formula": "GaN", "crystal": "GaN", "space_group": "P6_3mc", "property": "how much a point defect lowers the lattice thermal conductivity", "of": {"defect": "O between the atoms", "charge": 1, "unpaired_electrons": 1, "masses_amu": {"O": 16.0}, "1e20_per_cm3_as_percent_of_the_atoms": 0.11}, "series": ["Defects between the atoms in GaN, at a charge of +1, as scatterers of heat", "O between the atoms in GaN, at each charge, as a scatterer of heat", "O between the atoms in different crystals, at a charge of +1, as a scatterer of heat"], "method": {"programs": "VASP 6.6.1 for the forces, phono3py 4.13 for three-phonon scattering and the Boltzmann equation, FourPhonon 1.3 for four-phonon scattering, and our own scripts for the sum over the three lowest branches, isotope scattering (by Tamura's formula), relaxations, force constants and T-matrix", "steps": ["The defect's spin and starting structure were taken from a separate search of ours in VASP, among several structures. ", "It was relaxed in r²SCAN in supercells of 72 and 192 sites, and from r²SCAN's structure in HSE06 and in PBEsol in 72, each at that method's own lattice constants, in a uniform background charge, with its spin held. Since one k-point can distort a defect in the small supercell, r²SCAN relaxed it there with 3 symmetric ones, and the force that one alone then leaves was taken out of the other two methods' relaxations. Its distances and stretching constants are given for the large supercell in r²SCAN, and for the small one in the other two. ", "In each of those, force constants were calculated for the guest and its first neighbours, and for any far-moved or spin-bearing atoms and their neighbours, by moves of ±0.02 Å, with symmetry used for equivalent atoms. In r²SCAN's small supercell that was done for the nearest 16 atoms, out to about the second neighbours, and every method takes the outer ones' part from there. HSE06 and PBEsol take the change from the small supercell to the large one from r²SCAN. Further out, to about 9 Å, the change in the force constants comes from the defect's strain and the pure crystal's third-order constants.", "Each phonon's rate of scattering is the T-matrix's, which holds to all orders for one defect in an endless crystal (after Mingo and others, 2010). It's averaged over the defect's orientations, multiplied by the concentration, and added to the phonon's other rates. A rate that is given for a frequency is a weighted mean over the phonons within about 12% of it, each scaled to it as the fourth power (or within about 20% and as the square, for the pure crystal's). So near a sharp resonance it can be far from the rate at that very frequency. Mass and bonds interfere, so their separate parts don't add up to the whole. A resonance here is a frequency at which one scattering channel's phase shift rises through an odd multiple of π/2, where that channel scatters as strongly as it can. It may be sharp or very broad, and is counted only if the shift goes on by at least 0.1π before it falls back. The shifts are found with the crystal's spectrum smoothed over about 0.2% of its highest frequency, so a resonance that needs a sharper feature of that spectrum, such as a flat band's edge, isn't counted. In 200 tests on coarser grids of frequencies and wavevectors, 96% gave the same result within 3%. In the others the lowest resonance moved by up to 60%, or was found on only one grid.", "The pure crystal was relaxed in each method, at 0 K and with no thermal expansion. HSE06's was relaxed in r²SCAN with the hybrid's change in the forces and stress added, as found in a supercell of 72 atoms.", "Its harmonic force constants come from moving each atom by ±0.02 Å, in r²SCAN in a supercell of 192 atoms. HSE06's and PBEsol's are those, plus the method's own difference from r²SCAN in 72 atoms. Each supercell has one k-point, away from Γ, and a cutoff of 420 eV. The dipoles' long-range part has VASP's Born charges in PBEsol, and the electronic permittivity in r²SCAN from our DFT code. It's multiplied by 1.05 in HSE06 and 0.91 in PBEsol, as fitted to their distant force constants.", "Its third- and fourth-order constants were fitted to the forces in small, randomly shaken supercells, in r²SCAN and in PBEsol. HSE06 has no fit of its own. It takes r²SCAN's, with the third order multiplied by 0.99, the ratio of the two methods' cubic forces in one shaken supercell.", "The conductivity is the lattice's alone, with three-phonon, four-phonon and natural isotope scattering, and is a mean over directions unless one is named. Relaxation times were summed over a mesh of 10,935 wavevectors, except in the three lowest branches, which our own script summed over 6,000 distinct ones that crowd towards Γ. There the three- and four-phonon rates are interpolated, with the three-phonon ones near Γ calculated on meshes two and four times as fine. For longer waves than were calculated, both are taken to fall as the square of the frequency. What the full solution of the Boltzmann equation adds to the relaxation times' result was taken from a mesh of 2,025 wavevectors, and the tunnelling between branches was added."], "known_error": "This method missed our pass mark against measurements at 300 K. For 11 impurities that give few free carriers, r²SCAN's added thermal resistivity is typically off by a factor of 1.6, either way, where the mark was 1.5. The worst three are off by 2.5 to 3, and the conductivity itself typically by 22%. Of 21 pairs of their samples that differ clearly, 15 are in the right order. A twelfth impurity gave no result. No interstitial is in that check. It's much worse for dopants that give free carriers. For five in Si, 3C-SiC and GaN, the measured added resistivity is typically four times r²SCAN's, and can be far more, probably because the carriers' own scattering is left out. So these values aren't those of a crystal with that many free carriers. The change in the force constants is cut off beyond the nearest atoms, in every method alike. Against r²SCAN's own forces for a frozen sound wave, on ten dopants, that put the bonds' part of the scattering off by about 10% in the middle of the acoustic band, and by a typical factor of 1.5 (2.7 at worst) at the lowest frequencies tested, either way. Against published calculations of 12 defects, r²SCAN's added resistivity is within 40% for nine. For three shallow dopants it's about two to four times smaller than theirs, which we haven't explained."}, "structure": {"host": {"sites_in_r²SCAN": [["Ga", "2b", 0.3333, 0.6667, 0.0], ["N", "2b", 0.3333, 0.6667, 0.3768]], "starting_structure": "a calculated one from the Materials Project"}, "the_guest's_place_in_r²SCAN_as_fractions_of_the_cell": [0.12, 0.559, 0.287], "nearby_atoms_in_r²SCAN_in_Å_from_the_guest_with_x_along_a_and_y_in_the_plane_of_a_and_b": [["O", 0.0, 0.0, 0.0], ["N", 0.95, 0.55, 0.8], ["Ga", 0.45, 0.26, -1.87], ["Ga", -1.36, -0.79, 1.15], ["N", -1.17, -0.67, -2.24], ["Ga", 2.34, -0.71, 1.22], ["Ga", 0.56, 2.38, 1.22], ["N", -2.76, 0.29, 0.45], ["N", -1.13, -2.53, 0.45], ["N", 2.11, -0.63, -2.15], ["N", 0.51, 2.14, -2.15], ["Ga", -2.71, 0.29, -1.52], ["Ga", -1.11, -2.49, -1.52], ["N", -1.08, 3.05, 0.47], ["N", 2.11, -2.46, 0.47], ["N", -1.07, -0.62, 3.03]]}, "notes": {"on all the methods": ["These values are for this defect alone, spread at random, with no clusters or precipitates. The higher concentrations may be far more than the crystal can dissolve.", "A charged defect comes with free carriers or with other defects that balance its charge, and their own scattering is left out, as is any heat that carriers conduct. For a shallow dopant, the free carriers can scatter more than the dopant does.", "The charge's pull on the ions is included only within the supercell. In 16 tests in r²SCAN, carrying it on to 11 Å by Coulomb's law typically raised the added resistivity by about 10% (from −4 to +21%), so it's probably a little low here, unless other charges screen that pull. The rates at the lowest frequencies typically rose by half, and at most nearly threefold, while some others fell. In 56 more tests it moved the lowest resonance by over 10% in about a tenth, and at most by a factor of two.", "Scattering by the defect's spin, or by its hopping between equivalent distortions, is left out.", "Spin–orbit coupling is left out.", "In r²SCAN, the added resistivity at 1e20 per cm³ changes by 1.6% without the finest mesh of wavevectors, by relaxation times, and by 0.21% if the second neighbours' own force constants come from the strain alone.", "In the small supercell, one k-point leaves a force of up to 0.11 eV/Å in r²SCAN on the structure that was relaxed with several. So the defect feels its periodic images strongly there, and the other methods' differences from r²SCAN are less sure.", "The pure crystal's own force constants and scattering rates were calculated once beforehand, in 599 core-hours, which the runs below leave out.", "VASP prints its BRMIX warning once in a charged cell's first, rough run, since that starts from neutral atoms' density. That one is harmless."]}, "run_times": ["r²SCAN relaxation in VASP, 4 runs (73 to 193 atoms): 848 to 5,019 s each on 32 vCPUs (AMD EPYC, Intel Xeon).", "r²SCAN relaxation in VASP (73 atoms): 332 s on 16 vCPUs (AMD EPYC).", "r²SCAN force constants in VASP, 11 runs (73 atoms): 1,090 to 2,084 s each on 16 vCPUs (AMD EPYC, Intel Xeon).", "the change in the force constants, and the supercell's stability, 4 runs: 1 to 2 s each on 4 vCPUs (Intel Xeon).", "r²SCAN force constants in VASP, 7 runs (193 atoms): 5,566 to 8,692 s each on 32 vCPUs (AMD EPYC, Intel Xeon).", "the T-matrix, and the Boltzmann equation in phono3py, 3 runs: 202 to 279 s each on 16 vCPUs (AMD EPYC, Intel Xeon).", "the scattering's phase shifts, for any resonances, 3 runs: 54 to 84 s each on 16 vCPUs (AMD EPYC).", "HSE06 relaxation in VASP, 2 runs (73 atoms): 927 to 1,842 s each on 32 vCPUs (AMD EPYC).", "HSE06 single point, with the orbitals' phases, in VASP (73 atoms): 635 s on 32 vCPUs (Intel Xeon).", "HSE06 force constants in VASP, 7 runs (73 atoms): 2,596 to 4,129 s each on 32 vCPUs (AMD EPYC, Intel Xeon).", "PBEsol relaxation in VASP (73 atoms): 591 s on 16 vCPUs (AMD EPYC).", "PBEsol force constants in VASP, 2 runs (73 atoms): 1,265 to 2,349 s each on 16 vCPUs (AMD EPYC, Intel Xeon)."]}